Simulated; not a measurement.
{"formula": "WOF4", "space_group": "I4", "property": "point defect", "of": {"defect": "Nb on W's site"}, "method": {"name": "HSE06 supercell at one k-point, with the atoms held where r²SCAN+rVV10 left them after a search in PBEsol, and corrected for its size", "program": "VASP 6.6.1, with our DFT code for the band gap and the permittivities, and pydefect 0.10.1 for the correction"}, "notes": ["Charges from +1 to −1 were calculated, in a supercell of 60 atoms whose images lie 9.8 Å apart. There, at one mean-value k-point, away from Γ, VASP relaxed eleven defect structures with PBEsol, and then, with r²SCAN+rVV10, the best at each charge that the defect held. A relaxation stops, often at its first step in the second functional, once it is predicted to gain under 4 meV more in the first or 8 meV in the second, and that gain is counted. One that runs out of steps may have up to 50 meV left. The size correction (after Kumagai and Oba) uses a static permittivity of 4.0 to 5.6 by axis.", "Where Nb has a partly filled d or f shell, its levels are less sure, since its structures and spins come from semilocal functionals, and a hybrid too can misplace such a shell.", "Each charge's spin was chosen at a k-point that splits degenerate levels, and in PBEsol unless another came close there, so a higher one may be the true one. Only the nearest neighbours are listed, so longer bonds may be left out.", "In such a compound of W, HSE06's gap may be too wide as well as too narrow, and the levels' depths err with it.", "The remaining notes are on the crystal's structure and ground state.", "In a wide-gap oxide of Ti, V, Nb, Ta, Mo or W, the gap in r²SCAN+rVV10 is typically 0 to 15% below the measured edge of absorption, by our tests.", "With spin–orbit coupling a gap in r²SCAN+rVV10 is usually too narrow, so it needn't be nearer the real one than the gap without."], "caution": "Some of these results are doubtful; see the notes after them.", "values": {"host_band_gap_eV": 6.28, "stable_charges": null, "transition_levels": [{"charges": "+1/0", "above_valence_band_eV": null, "below_conduction_band_eV": null}, {"charges": "0/-1", "above_valence_band_eV": 2.55, "below_conduction_band_eV": 3.73}]}, "structure": {"cell": {"a": 6.317, "c": 3.955}, "sites": [["W", "2a", 0, 0, 0], ["O", "2a", 0, 0, 0.4346], ["F", "8c", 0.0857, 0.2746, 0.9186]], "relaxed_in": "r²SCAN+rVV10", "starting_structure": "a calculated one from the Materials Project"}, "ground_state": {"method": "r²SCAN+rVV10", "program": "our DFT code", "energy_above_hull_meV_per_atom": 0, "magnetic_order": "none"}, "notes_on_the_results": {"notes": ["VASP then ran HSE06 on three of the defect's structures and on the perfect cell, with the atoms held. Those are the states that were stable in r²SCAN or might become so, with any other spin that lay lowest in PBEsol but that neither of the two could hold, and the hybrid hasn't tested any other charge. The valence-band top is the perfect cell's highest level, moved by r²SCAN's step from its k-point to the true top, and the gap of 6.3 eV is HSE06's by our DFT code. These values leave out spin–orbit coupling, which narrows the ground state's gap by 0.13 eV.", "The study in r²SCAN has these doubts. At a charge of +1, but for the move of the valence-band top to HSE06's, holes are bound hardly more deeply than in the perfect crystal, if at all, and may lie on the host. So that charge isn't counted. Whether a charge more positive than 0 is stable isn't known, since that turns on an energy that this method can't give. The hybrid ran only on its structures, so a level beside a charge of +1 isn't settled here either.", "As the Fermi level rises through the gap, the defect's charge seems to go from +1 to 0, then −1. (+1/0) isn't settled, and came out 1.38 eV above the valence-band top and 4.90 eV below the conduction-band bottom. (0/−1) lies 2.55 eV above the valence-band top and 3.73 eV below the conduction-band bottom.", "Counting from the valence-band top, the study from r²SCAN+rVV10's energies, in the same gap, has (+1/0) at 1.36 eV; (0/−1) at 2.53 eV. Not all of that study's levels are settled.", "At a charge of −1, it has 1 O at 1.83 Å and 4 F at 1.92 Å, where W had 1 O at 1.72 Å and 4 F at 1.85 Å. At a charge of 0, with one unpaired electron and 78% of the atoms' spin on one O, it has 4 F at 1.90 Å and 2 O at 2.00 to 2.13 Å, where W had 2 O at 1.72 to 2.24 Å and 4 F at 1.85 Å. At a charge of +1, with two unpaired electrons and 86% of the atoms' spin on one O, it has 4 F at 1.90 Å and 2 O at 1.92 to 2.28 Å, where W had 1 O at 1.72 Å and 4 F at 1.85 Å, and lies 0.6 Å off the site."], "on_the_method": {"known_error": "Only two deep acceptors' levels were checked, which were 0.06 and 0.13 eV deeper than measured."}}, "run_times": {"this_property": ["Our DFT code, r²SCAN single point, 2 runs (6 atoms): 5 s (108 k-points) and 9 s (500 k-points) on 4 vCPUs (AMD EPYC).", "Our DFT code, r²SCAN single point with band energies, 3 runs (6 atoms, 108 k-points): from 6 s (bands at 59 k-points) to 10 s (bands at 113 k-points) on 4 vCPUs (AMD EPYC), summing to 22 s.", "Our DFT code, HSE06 single point with band energies (6 atoms, 81 k-points, bands at 5 k-points): 18 s on 16 vCPUs (AMD EPYC).", "Our DFT code, r²SCAN single point with band energies (6 atoms, 360 k-points, bands at 4 k-points): 7 s on 4 vCPUs (AMD EPYC).", "Our DFT code, r²SCAN DFPT Γ-point phonons, permittivity and Born charges with their ground state (6 atoms, 108 k-points, further k-points of its own for the field's response): 46 s on 4 vCPUs (Intel Xeon Platinum 8223CL).", "pydefect, finite-size charge corrections, 12 runs: 2 to 3 s each on 4 vCPUs, summing to 26 s.", "Its runs, timed or not, include those on the perfect crystal, and the semilocal search for the defect's structures."]}}